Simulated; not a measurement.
{"formula": "Ba2CuAu6Bi", "space_group": "C2/m", "property": "plasma frequency and Fermi velocity", "method": {"name": "r²SCAN", "program": "The DFT code and BoltzTraP2 26.3.1", "known_error": "In our tests on 28 metals, its plasma frequencies missed the measured ones by 13% in the median and were mostly too high, most of all in the magnets Fe and FeSn, at 1.7 and 2.6 times the measured."}, "notes": ["BoltzTraP2 interpolated the bands from 1707 irreducible k-points. The sums over the Fermi surface are at 300 K, without spin–orbit coupling. The plasma frequency is Drude's, unscreened. All electrons are taken to have one mean free path λ, which isn't calculated. Correlations that make electrons heavier are left out."], "values": {"plasma_frequency_eV": 3.18, "rms_fermi_velocity_1e5_m_per_s": 5.4, "resistivity_times_mean_free_path_1e-16_ohm_m2": 28.7, "lowest_plasma_frequency_eV": 2.1, "highest_plasma_frequency_eV": 3.87, "resistivity_times_mean_free_path_along_best_axis_1e-16_ohm_m2": 20.8, "resistivity_times_mean_free_path_along_worst_axis_1e-16_ohm_m2": 52.5}, "structure": {"cell": {"a": 13.789, "b": 5.592, "c": 9.461, "beta": 134.66}, "sites": [["Ba", "4i", 0.2485, 0, 0.7865], ["Cu", "2a", 0, 0, 0], ["Au", "4i", 0.242, 0, 0.3967], ["Au", "8j", 0.0061, 0.2506, 0.2321], ["Bi", "2d", 0, 0.5, 0.5]], "relaxed_in": "r²SCAN", "starting_structure": "a calculated one from the Alexandria database"}, "ground_state": {"method": "r²SCAN", "program": "dft", "energy_above_hull_meV_per_atom": 122, "magnetic_order": "none"}, "notes_on_the_results": {"notes": ["The plasma frequency is 3.87 eV at 13° from c, 3.30 along b and 2.10 at 13° from the normal to the bc plane, with a root mean square of 3.18. On their own k-mesh, these sums have 0.34 states per eV and atom at the Fermi level.", "The resistivity times λ is 20.8 × 10⁻¹⁶ Ω m² at 18° from c, 26.9 along b and 52.5 at 18° from the normal to the bc plane, with a harmonic mean of 28.7."]}, "run_times": {"this_property": ["r²SCAN single point with band energies, 8 runs (10 atoms, 180 k-points): from 18 s (bands at 86 k-points) to 76 s (bands at 320 k-points) on 16 vCPUs, summing to 4.6 min.", "BoltzTraP2, band interpolation and Boltzmann transport, 4 runs (10 atoms, 4 bands): from 3 s (86 irreducible k-points) to 12 s (1,707 irreducible k-points) on 4 vCPUs (Intel Xeon), summing to 22 s.", "Together these used 75 vCPU-minutes."]}}